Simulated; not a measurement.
{"step": "Ni(EtCp)* + H* → Ni* + EtCpH*", "abbreviations": {"EtCpH": "1-ethylcyclopentadiene, C7H10", "EtCp": "ethylcyclopentadienyl, C7H9"}, "face": "NiAl(100)", "about": "Part of a network of reactions for the thermal atomic layer deposition of NiAl on itself. The slab was cut from the crystal at rev-vdW-DF2's lattice (a = 2.881 Å), and is 8.6 Å thick, with its lowest 57% of atoms held and Al outermost. In rev-vdW-DF2 its surface energy is 26% above that of the lowest face that was tried, (110), at chemical potentials midway between those of the film's equilibria with its two neighbouring solids. In rev-vdW-DF2's tests of this slab with Cl, CO and an adatom, a finer k-mesh than the energies' moved an energy of adsorption by up to 0.02 eV (1.4%), a wider cell (where the site was the same) by 0.007 eV (0.4%), and more held layers by 0.03 eV (1.9%), where the percentages are of those energies' mean size.", "method": "Plane-wave PAW DFT in our DFT code. rev-vdW-DF2 made the structures and vibrations, from starts that learned potentials proposed, and r²SCAN+rVV10, optB88-vdW and RPBE are single points on those structures. optB88-vdW is close kin to rev-vdW-DF2, so their agreement shows little, and RPBE has no dispersion, so it binds large fragments too weakly. A star marks what is adsorbed. Each fragment is alone in its cell on a clean face, where a film that grows is crowded and rough. Energies are electronic, with no zero-point energy unless they say so. The slab is Al48Ni36, with its lowest 48 atoms held, in a cell of 1.00 nm² by 27.5 Å, with a dipole correction. Its k-mesh is 2×2 shifted for structures and 3×3 shifted for energies, which are extrapolated from a Gaussian smearing of 0.2 eV. Each energy had a search for lower electronic states. rev-vdW-DF2's also tested for a magnet, and the other methods have spin only where it found one. Wavenumbers are with the slab held still, so by the reduced mass the stretch of a bond to one of its atoms is too low, by up to about half where that atom is much the lighter. Reactants and products are each at their lowest found, and apart, from runs that aren't among those timed here. Atoms count as bonded within 1.22 times the sum of their covalent radii plus 0.1 Å, and hollows of different stacking aren't told apart.", "search": "The learned potential PET-MAD began 32 scans, and refined the lowest, which it also tried at 24 other places. Another learned potential climbed from 32 copies of the lowest tops. DFT tried 1 of the lowest paths, and a lower one may exist. Moves between sites and conformers are taken to be faster than the step. One calculator jumped between all these structures, which is the likely cause of any warning on its trajectory's energy.", "known_errors": ["Against 15 barriers of small molecules on Ru, Rh, Ir and NiAl, derived from measurements (three are those of functionals that match molecular beams, one of them RPBE), the mean absolute error was 0.41 eV (46% of the mean size) in rev-vdW-DF2, 0.50 (55%) in r²SCAN+rVV10, 0.35 (39%) in optB88-vdW and 0.16 (18%) in RPBE. On average rev-vdW-DF2 put the 7 from the gas 0.56 eV (77%) too low, the 5 splittings on the surface 0.29 eV (31%) too low and the 3 recombinations 0.28 eV (22%) too high. In rev-vdW-DF2, 29 differences between them of over 0.2 eV (0.87 on average) were 58% off, and 86% had the right sign. So rev-vdW-DF2 missed our pass mark (0.2 eV and 25%, with differences under 50% off and 85% right in sign). RPBE met it. Trends between faces are barely tested. No measured case had a halogen, a precursor or a large ligand, or was on Mo or a silicide.", "In all 26 whole reactions that were checked against tabulated enthalpies (of metal halides, carbonyls and RuO₄), all four methods put the way from the gaseous precursor to the film too far uphill, by a mean 1.6 to 1.9 eV a molecule (47% to 57% of the mean size). Their spread doesn't show this error, and how it's shared among the steps is unknown.", "A random 162 steps were searched again on PET-MAD alone, about three times as hard and from another seed. In rev-vdW-DF2 its top was over 0.1 eV lower (about 14% of a typical barrier) in 24, and that much higher in 11. Only 10 of the lower ones were converged saddles that lead to the products, and those were at most 0.5 eV lower.", "As a test of the program alone, VASP made r²SCAN+rVV10 single points on the same structures for 1099 steps of smaller fragments without spin. Its barriers differed from our DFT code's by a mean 0.004 eV (0.6% of their mean size), and by at most 0.03."], "outcome": "The top is a saddle that was converged on DFT's forces, with a negative curvature along its mode. DFT relaxations from its two sides gave the structures before and after it. Those could stop at 0.05 eV/Å, so either may be a shelf and no true minimum. It's the highest point of a path of several stages, not all of which DFT followed. The saddle's mode hardly changes the reacting Ni–C or C–H distance, so it's mainly another motion, such as a turn, a slide or an approach to the slab.", "top_above_the_reactants_eV": {"r²SCAN+rVV10": 2.17, "optB88-vdW": 1.76, "RPBE": 2.13}, "reaction_energy_eV": {"rev-vdW-DF2": 0.19, "r²SCAN+rVV10": 0.59, "optB88-vdW": 0.06, "RPBE": 0.42, "range": "0.53 eV, 168% of their mean size (0.53 eV without RPBE)", "signs": "agree"}, "rates": {"about": "By transition-state theory, at kT/h over the highest in free energy of the top and the two sides, with no tunnelling, diffusion or count of equivalent paths. Where two fragments meet, a constant is per site, and is to be multiplied by both coverages. The adsorbate's atoms vibrate harmonically on a rigid slab, with imaginary modes and those under 50 cm⁻¹ raised to that, which understates the entropy of what is loosely bound.", "°C": [200, 300, 400], "forward": {"rev-vdW-DF2_zero_point_change_to_the_top_eV": 0.01, "rev-vdW-DF2_prefactor_over_the_top_at_300_°C_per_s": "1.3e+11", "log10_rate_constant_per_s": {"rev-vdW-DF2": [-8.3, -4.9, -2.6], "r²SCAN+rVV10": [-12.1, -8.1, -5.2], "optB88-vdW": [-7.7, -4.4, -2.2], "RPBE": [-11.7, -7.7, -5.0], "range": [4.4, 3.7, 3.0], "range_without_RPBE": [4.4, 3.7, 3.0]}}, "backward": {"rev-vdW-DF2_zero_point_change_to_the_top_eV": -0.05, "rev-vdW-DF2_prefactor_over_the_top_at_300_°C_per_s": "4.7e+12", "log10_rate_constant_per_s": {"rev-vdW-DF2": [-4.2, -1.2, 0.9], "r²SCAN+rVV10": [-3.7, -0.8, 1.2], "optB88-vdW": [-4.9, -1.8, 0.3], "RPBE": [-5.1, -2.0, 0.2], "range": [1.4, 1.2, 1.0], "range_without_RPBE": [1.2, 1.0, 0.9]}}}, "in_rev-vdW-DF2": {"apart": {"Ni(EtCp)*": "Ni to 4 Al and 1 Ni", "H*": "H to 1 Al", "Ni*": "Ni to 4 Al", "EtCpH*": "C to 1 Al (×4)"}, "along_the_path": {"before": {"eV_against_the_top_on_the_structures_mesh": -1.46, "parting_Ni1–C10_Å": 2.16, "forming_C16–H18_Å": 1.1, "bonded": "Ni to 4 Al and 1 Ni; C to 1 Al (×3)"}, "top": {"eV_against_the_top_on_the_structures_mesh": 0.0, "parting_Ni1–C10_Å": 2.02, "forming_C16–H18_Å": 1.11, "bonded": "Ni to 2 Al; C to 1 Al (×4)"}, "after": {"eV_against_the_top_on_the_structures_mesh": -1.29, "parting_Ni1–C10_Å": 3.04, "forming_C16–H18_Å": 1.1, "bonded": "Ni to 4 Al and 1 Ni; C to 1 Al (×4)"}}, "at_the_top": {"bonds_to_the_slab_Å": {"Ni1–Al(s)": [2.22, 2.29], "C9–Al(s)": [2.08], "C10–Al(s)": [2.35], "C12–Al(s)": [2.09], "C14–Al(s)": [2.03]}, "own_bonds_Å": {"C2–C6": 1.53, "C6–C9": 1.53, "Ni1–C10": 2.02, "C9–C10": 1.54, "C10–C12": 1.55, "C12–C14": 1.55, "C9–C16": 1.53, "C14–C16": 1.53}, "bader_charge_e": -2.99, "bader_charges_e": {"Ni1": -0.71, "C2": 0.02, "C6": 0.04, "C9": -0.54, "C10": -0.41, "C12": -0.59, "C14": -0.6, "C16": 0.03}, "work_function_eV": {"clean": 4.22, "with_it": 4.09}, "largest_move_of_a_slab_atom_Å": 0.18, "wavenumbers_cm-1": "88i 74 104 133 139 165 188 222 240 252 284 326 396 422 474 516 586 671 753 764 800 842 904 918 925 951 992 998 1020 1053 1061 1117 1138 1143 1160 1194 1248 1255 1293 1350 1409 1429 1435 1440 2640 2814 2820 2848 2896 2902 2908 2944 2978 3005", "structure_Å": "Ni1 0.00 0.00 1.64; C2 3.19 -2.45 3.42; H3 3.78 -2.60 2.49; H4 3.06 -3.44 3.88; H5 3.80 -1.84 4.10; C6 1.85 -1.79 3.13; H7 1.31 -1.64 4.09; H8 2.03 -0.77 2.73; C9 0.92 -2.57 2.19; C10 -0.47 -1.92 2.07; H11 -0.74 -1.33 2.99; C12 -1.50 -3.07 1.87; H13 -2.27 -2.99 2.65; C14 -0.66 -4.37 1.97; H15 -1.23 -5.18 2.45; C16 0.61 -3.98 2.72; H17 0.43 -3.92 3.82; H18 1.44 -4.70 2.57; Al(s) -1.03 -1.03 -0.03; Al(s) 0.62 1.49 0.02; Al(s) 1.42 -2.56 0.18; Al(s) -2.52 -3.31 0.07; Al(s) -0.19 -4.95 0.07"}}, "run_times": ["a search for a fragment's poses with the learned potential PET-MAD (101 atoms): 743 s on 16 vCPUs (AMD EPYC).", "a search for a step's saddles with the learned potential PET-MAD (102 atoms): 2,431 s on 16 vCPUs (AMD EPYC).", "rev-vdW-DF2 search for a saddle and its ends in our DFT code, with the learned potential PET-MAD choosing the steps (102 atoms): 689 s on 16 vCPUs (Intel Xeon).", "rev-vdW-DF2 relaxation of a slab in our DFT code (84 atoms): 53 s on 16 vCPUs (Intel Xeon).", "rev-vdW-DF2 single point on a slab in our DFT code, with a search for lower electronic states, 3 runs (84 to 102 atoms): 37 to 560 s each on 16 vCPUs (AMD EPYC, Intel Xeon).", "r²SCAN+rVV10 single point on a slab in our DFT code, with a search for lower electronic states, 2 runs (84 to 102 atoms): 129 to 130 s each on 16 vCPUs (AMD EPYC).", "optB88-vdW single point on a slab in our DFT code, with a search for lower electronic states, 2 runs (84 to 102 atoms): 60 to 73 s each on 16 vCPUs (AMD EPYC, Intel Xeon).", "RPBE single point on a slab in our DFT code, with a search for lower electronic states, 2 runs (84 to 102 atoms): 38 to 44 s each on 16 vCPUs (AMD EPYC, Intel Xeon).", "searches for saddles and their ends with a learned potential, and not DFT (102 atoms): 22 s on one shared H100.", "rev-vdW-DF2 force constants of an adsorbate by finite differences in our DFT code, 3 runs (102 atoms): 745 to 1,122 s each on 16 vCPUs (Intel Xeon)."]}